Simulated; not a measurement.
{"formula": "Mn2O(PO4)", "space_group": "Pnma", "property": "electric field gradients and quadrupole couplings", "method": {"name": "r²SCAN+U (U = 1.7 eV on Mn)", "program": "dft", "known_error": "In our tests on 74 crystals, none a known magnet or with a U, 83 quadrupole couplings lay typically 10% from the measured ones, but small ones can be far off, and in four salts with nearly degenerate d orbitals Fe's Mössbauer splittings were mostly 1.6 to 3 times too large."}, "notes": ["The gradients are for atoms at rest. Vzz is the tensor's principal value of largest size. A coupling is the size of eQVzz/h, for the isotope's tabulated quadrupole moment Q (Stone, IAEA, INDC(NDS)-0833, 2021). A site's number counts its element's sites in the structure's order.", "The gradients are those of the magnetic state, whose order, uneven filling of the orbitals or slight distortion can give a site a gradient or an asymmetry that the structure's symmetry forbids. Where it makes a site's atoms differ, the largest is given. An NQR line leaves out the hyperfine field of that order, which would split it.", "The remaining notes are on the crystal's structure and ground state.", "In our tests on oxides, the gap in r²SCAN with a U missed measured ones by 0.5 eV on average, and was about as often too wide as too narrow.", "r²SCAN+U can choose the wrong magnetic order, or give one to a crystal that really has none."], "caution": "Some of these results are doubtful; see the notes after them.", "values": {"sites": {"Mn1": {"Vzz_1e21_V_per_m2": 1.26, "asymmetry": 0.8, "Vzz_axis": "at 33° to its shortest bond (to O)", "isotope": "55Mn", "quadrupole_coupling_size_MHz": 10.0, "highest_NQR_line_MHz": 2.74}, "Mn2": {"Vzz_1e21_V_per_m2": 1.55, "asymmetry": 0.05, "Vzz_axis": "at 63° to its shortest bond (to O)", "isotope": "55Mn", "quadrupole_coupling_size_MHz": 12.4, "highest_NQR_line_MHz": 3.71}, "P": {"Vzz_1e21_V_per_m2": -2.51, "asymmetry": 0.79}, "O1": {"Vzz_1e21_V_per_m2": 9.61, "asymmetry": 0.01, "isotope": "17O", "quadrupole_coupling_size_MHz": 5.95, "highest_NQR_line_MHz": 1.78}, "O2": {"Vzz_1e21_V_per_m2": 8.71, "asymmetry": 0.64, "isotope": "17O", "quadrupole_coupling_size_MHz": 5.39, "highest_NQR_line_MHz": 1.51}, "O3": {"Vzz_1e21_V_per_m2": -6.12, "asymmetry": 0.52, "isotope": "17O", "quadrupole_coupling_size_MHz": 3.79, "highest_NQR_line_MHz": 1.08}, "O4": {"Vzz_1e21_V_per_m2": 9.13, "asymmetry": 0.85, "isotope": "17O", "quadrupole_coupling_size_MHz": 5.65, "highest_NQR_line_MHz": 1.53}}}, "structure": {"cell": {"a": 7.651, "b": 6.343, "c": 7.815}, "sites": [["Mn", "4a", 0, 0, 0], ["Mn", "4c", 0.1436, 0.25, 0.3234], ["P", "4c", 0.3647, 0.25, 0.8336], ["O", "4c", 0.0195, 0.25, 0.5483], ["O", "4c", 0.1906, 0.25, 0.9306], ["O", "4c", 0.408, 0.25, 0.391], ["O", "8d", 0.1322, 0.5519, 0.2154]], "relaxed_in": "r²SCAN+U (U = 1.7 eV on Mn)", "starting_structure": "a calculated one from the Materials Project"}, "ground_state": {"method": "r²SCAN+U", "program": "dft", "energy_above_hull_meV_per_atom": 1, "magnetic_order": "ferromagnetic", "kind_of_order_is_decided_in_this_method": false}, "notes_on_the_results": {"notes": ["By Löwdin's projections, Mn1's d orbitals hold 4.99 electrons, and dxy + dx²−y² − (dxz + dyz)/2 − dz² is +0.10, with z along the axis of Vzz; Mn2's d orbitals hold 5.20 electrons, and dxy + dx²−y² − (dxz + dyz)/2 − dz² is 0.00, with z along the axis of Vzz. These counts move charge from anions to cations, so they compare only between sites with like neighbours, and to about 0.03 electron. A positive imbalance makes Vzz more positive, but uneven p orbitals, which aren't counted, often outweigh it.", "Where the asymmetry is near 1, Vzz's sign and axis say little.", "The remaining notes are on the crystal's structure and ground state.", "The magnetic order is undecided, since the lowest states are too close to rank with confidence.", "The gap depends on the order: in r²SCAN+U and on the same k-points, another state, with a net moment of 4.0 μB per formula unit, has a gap that is 0.35 eV wider.", "The electrons with a U may settle in several states, and this is the lowest that a search found in this cell."]}, "run_times": {"this_property": ["r²SCAN+U single point with electric field gradients (32 atoms, 96 k-points, spin-polarised): 43 s on 16 vCPUs (AMD EPYC).", "r²SCAN+U single point (32 atoms, 96 k-points, spin-polarised): 46 s on 16 vCPUs (AMD EPYC).", "Together these used 24 vCPU-minutes."]}}